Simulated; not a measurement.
{"formula": "ErMg2", "space_group": "P6_3/mmc", "property": "surface energy and work function", "of": {"face": "(0 0 0 1)", "terminations": ["Er, with Mg at 0.62 Å beneath it as cut", "3 Mg, with Er at 1.82 Å beneath it as cut"]}, "method": {"name": "r²SCAN on a slab", "program": "our DFT code", "known_error": "In our r²SCAN tests, work functions were 0.2 eV too low on average and up to 0.7 (37 faces of 16 crystals), and five elements' mean surface energies within 21% of measurement; compounds' are untested."}, "notes": ["The surface stress is rough: in our test on one face of a metal, it went from 0.8 to 1.9 N/m with the mesh and the thickness.", "The cut breaks 28.9 Er–Mg (3.50 to 3.51 Å), 9.6 Mg–Mg (3.02 Å) and 3.2 Er–Er (3.64 Å) bonds per nm², for the two new faces together.", "The slab's two sides differ, so its energy and stress are their means, and any pair of numbers is in the order of the terminations.", "The slab is bare and stoichiometric. A learned potential (PET-OMat) chose its cut and starting positions, from which r²SCAN relaxed it, with its middle held. A reconstruction may have been missed, and no other thickness was tried.", "The remaining notes are on the crystal's structure and ground state.", "Er is calculated as trivalent, with its 4f electrons held in the core, so their moment and levels are left out. Its PAW file is pslibrary's, regenerated with an added f projector that was set by agreement with VASP."], "structure": {"cell": {"a": 5.997, "c": 9.763}, "sites": [["Er", "4f", "1/3", "2/3", 0.0638], ["Mg", "2a", 0, 0, 0], ["Mg", "6h", 0.829, 0.658, 0.25]], "relaxed_in": "r²SCAN", "starting_structure": "a measured one from the Crystallography Open Database", "slab": {"atoms": 24, "thickness_A": 19.5, "surface_cell": {"a": 6.0, "b": 6.0, "gamma": 120.0}}}, "values": {"mean_surface_energy_J_per_m2": 1.03, "work_function_eV": [3.44, 3.85], "mean_tensile_surface_stress_averaged_over_directions_N_per_m": 0.5, "outer_atoms_move_out_from_slab_middle_A": [{"Er": -0.27}, {"Mg": -0.05}]}, "ground_state": {"method": "r²SCAN", "program": "our DFT code", "energy_above_hull_meV_per_atom": 0, "magnetic_order_without_4f_moments": "none"}, "notes_on_the_results": {"notes": ["Another cut of this face gives 1.12 J/m², as the mean of its two sides.", "Another cut of this face gives 1.1 J/m²."]}, "run_times": {"this_property": ["The learned potential PET-OMat, first guess at the structure, which DFT may not use (12 atoms): 10 s on 4 vCPUs (AMD EPYC).", "The learned potential PET-OMat, screening and relaxations of candidate slabs, 3 runs (at most 112 atoms): from 46 s (1 face) to 4.9 min (12 faces) on 16 vCPUs (AMD EPYC), summing to 6.7 min.", "Our DFT code, r²SCAN relaxation in a fixed cell, 7 runs (cell with vacuum): from 39 s (24 atoms, 28 k-points, 5 steps) to 3.4 min (72 atoms, 14 k-points, 7 steps) on 16 vCPUs, summing to 13 min.", "Our DFT code, r²SCAN single point, 12 runs: from 14 s (12 atoms, 700 k-points) to 6.0 min (72 atoms, 30 k-points, cell with vacuum) on 16 vCPUs (Intel Xeon), summing to 27 min.", "Together these used 12 vCPU-hours.", "These runs were for 7 cuts of its faces together."]}}